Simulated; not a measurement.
{"formula": "CsK3Ag2Sb2", "space_group": "Pm", "property": "spin–orbit splittings at the band edges", "method": {"name": "r²SCAN with spin–orbit coupling", "program": "dft", "known_error": "In our tests on 11 semiconductors with no atom heavier than tellurium, r²SCAN's split-off energies were typically 5% under the measured ones (in Carrier and Wei, arXiv:cond-mat/0403409), while its gaps are usually too narrow, and its spin splittings have had only one test against measurement (Sakano et al., arXiv:1205.3005)."}, "notes": ["The bands, and so the gap, were made self-consistent with spin–orbit coupling, with no atom moved.", "Coordinates of k are in the reciprocal axes of the conventional cell.", "The remaining notes are on the crystal's structure and ground state.", "The gap in r²SCAN+rVV10 is typically 20 to 30% too narrow, by our tests."], "values": {"r²SCAN_gap_without_the_coupling_eV": 1.33, "r²SCAN_gap_with_the_coupling_eV": 1.28, "valence_top_at": "near k = (0.33, 0.5, −0.08)", "conduction_bottom_at": "Γ", "valence_spin_splitting_meV": 180, "valence_spin_splitting_coefficient_α_eV_Å": 1.2, "conduction_spin_splitting_meV": 0, "conduction_spin_splitting_coefficient_α_eV_Å": 0.12}, "structure": {"cell": {"a": 6.445, "b": 6.278, "c": 7.22, "beta": 104.38}, "sites": [["Cs", "1a", 0, 0, 0], ["K", "1a", 0.3602, 0, 0.6749], ["K", "1b", 0.0959, 0.5, 0.3467], ["K", "1b", 0.7464, 0.5, 0.6769], ["Ag", "2c", 0.5568, 0.2531, 0.1814], ["Sb", "1a", 0.7958, 0, 0.4532], ["Sb", "1b", 0.3142, 0.5, 0.9067]], "relaxed_in": "r²SCAN+rVV10", "starting_structure": "a calculated one from the Open Quantum Materials Database"}, "ground_state": {"method": "r²SCAN+rVV10", "program": "dft", "energy_above_hull_meV_per_atom": 15, "magnetic_order": "none"}, "notes_on_the_results": {"notes": ["Without the coupling, the valence edge at the zone-boundary point k = (0.5, 0, −0.5) has three levels within 517 meV. With it, the second pair of levels there lies 385 meV lower than the first, and the third 647 meV lower. The closest fit to one threefold level has a split-off energy of 315 meV. That doesn't count as a value, since levels so far apart may be unrelated, and fit by chance.", "Without the coupling, the conduction edge isn't a threefold level that lies clear of the other bands, so it gets no split-off energy.", "Spins at the valence edge: the band's two branches lie 182 meV apart. The edge lies 0.200 Å⁻¹ from the zone-boundary point k = (0.5, 0.5, 0), where time reversal makes them meet, and 112 meV higher than the band there. Near that point they part by 2αk, with a linear coefficient α of 1.24 eV Å roughly along [2 0 3], 0.63 along [0 1 0], and next to nothing at right angles to both. The spins keep mostly to one axis, along [0 1 0]. Their component along it makes up 98% of their squared length, with each direction of k weighted by its splitting squared. But the spin–orbit field that splits the branches keeps less to one axis than the spins do, since they follow it more fully along some axes than along others. The field's share, which is the largest α² over the sum of α² along α's three principal axes, is 79%, and counts as the overall share. Rashba's pattern makes up 41% of the spins' squared length, with the same weights.", "Spins at the conduction edge: the band's two branches lie within 1 meV of each other. Near Γ they part by 2αk, with a linear coefficient α of 0.12 eV Å along [0 1 0] and next to nothing across it. The spins keep mostly to one axis, along [1 0 −1]. Their component along it makes up 98% of their squared length, with each direction of k weighted by its splitting squared. Rashba's pattern makes up 62% of the spins' squared length, with the same weights."]}, "run_times": {"this_property": ["r²SCAN single point, 2 runs (8 atoms): 14 s (36 k-points) and 41 s (150 k-points) on 4 vCPUs (Intel Xeon).", "r²SCAN single point with band energies (8 atoms, 36 k-points, bands at 99 k-points): 15 s on 16 vCPUs (Intel Xeon).", "r²SCAN single point with band energies (8 atoms, 36 k-points, bands at 25 k-points): 22 s on 4 vCPUs (Intel Xeon).", "r²SCAN+SOC single point with band energies (8 atoms, 36 k-points, with a search for the band edges over many further k-points): 53 s on 16 vCPUs (Intel Xeon).", "Together these used 23 vCPU-minutes."]}}